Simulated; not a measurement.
{"formula": "ZnS", "space_group": "P3m1", "property": "elastic stiffness", "method": {"name": "r²SCAN, from the stresses under strains of about 1% with the atoms relaxed, at 0 K", "program": "dft", "known_error": "In our tests of r²SCAN on semiconductors and insulators without moments, the bulk modulus was typically 6% from the measured one (167 crystals), and the shear modulus 4%, mostly too high (57)."}, "notes": ["The constants are the independent ones, in Voigt's notation, with x along a and y in the plane of a and b.", "The first three moduli are a polycrystal's, as Hill's means of Reuss's and Voigt's bounds, and they give the sound speeds and the Debye temperature. The hydrostatic bulk modulus is a single crystal's, in the limit of zero pressure. The minimum conductivity is Cahill's estimate of what vibrations alone would carry in the same solid fully disordered, at high temperature, and isn't the crystal's.", "An elastically stable crystal can still have unstable vibrations.", "The remaining notes are on the crystal's structure and ground state.", "The gap in r²SCAN is typically 20 to 30% too narrow, by our tests."], "values": {"bulk_modulus_GPa": 78.4, "shear_modulus_GPa": 35.6, "young_modulus_GPa": 92.9, "poisson_ratio": 0.3, "elastically_stable": true, "elastic_constants_GPa": {"C11": 129, "C12": 59.9, "C13": 45.1, "C33": 147, "C44": 30.6, "C14": 0.0}, "density_g_per_cm3": 4.13, "hydrostatic_bulk_modulus_GPa": 78.4, "bulk_modulus_bounds_GPa": [78.4, 78.4], "shear_modulus_bounds_GPa": [35.0, 36.2], "universal_anisotropy_index": 0.17, "bulk_over_shear_modulus": 2.2, "young_moduli_along_x_y_z_GPa": [97.2, 97.2, 126], "linear_compressibilities_along_x_y_z_per_TPa": [4.29, 4.29, 4.16], "longitudinal_sound_speed_km_per_s": 5.52, "transverse_sound_speed_km_per_s": 2.94, "mean_sound_speed_km_per_s": 3.28, "debye_temperature_K": 362, "minimum_lattice_thermal_conductivity_W_per_m_K": 0.87}, "measured": ["Measured on ZnS (zincblende, F-43m): Debye temperature 300 K (300 K).", "Measured on ZnS (zincblende, F-43m): Debye temperature 315 K.", "Measured on ZnS (cubic, F-43m): Debye temperature 315 K (300 K).", "Measured on ZnS (F-43m): Poisson's ratio 0.32 (295 K, Voigt-Reuss-Hill average of measured elastic constants).", "Measured on ZnS (phase not stated): Poisson's ratio 0.29 (CVD).", "Measured on ZnS (phase not stated): Poisson's ratio 0.29 (FLIR grade).", "Measured on ZnS (F-43m): Young's modulus 87.6 GPa.", "Measured on ZnS (phase not stated): Young's modulus 74 GPa (CVD).", "Measured on ZnS (F-43m): Young's modulus 74 GPa (polycrystal, standard CVD).", "Measured on ZnS (F-43m): bulk modulus 77.1 GPa.", "Measured on ZnS (sphalerite, F-43m): bulk modulus 77.1 GPa (298 K, adiabatic).", "Measured on ZnS (α (hexagonal), P63mc): density 4.09 g/cm³ (theoretical density).", "Measured on ZnS (α, P63mc): density 3.98 g/cm³ (300 K).", "Measured on ZnS (hexagonal, P63mc): density 4.09 g/cm³.", "Measured on ZnS (β, F-43m): longitudinal speed of sound 5.51 km/s.", "Measured on ZnS (sphalerite, F-43m): longitudinal speed of sound 5.31 km/s.", "Measured on ZnS (cubic, F-43m): shear modulus 31.5 GPa.", "Measured on ZnS (phase not stated): shear modulus 33 GPa (ceramic, 293 K, polycrystal average computed from measured single-crystal data).", "Measured on ZnS (β, F-43m): shear modulus 31.8 GPa (polycrystal).", "Measured on ZnS (F-43m): transverse speed of sound 2.776 km/s (295 K, Voigt-Reuss-Hill average of measured elastic constants).", "Measured on ZnS (sphalerite, F-43m): transverse speed of sound 2.56 km/s."], "structure": {"cell": {"a": 3.81, "c": 62.288}, "sites": [["Zn", "1a", 0, 0, 0], ["Zn", "1a", 0, 0, 0.1001], ["Zn", "1a", 0, 0, 0.2001], ["Zn", "1a", 0, 0, 0.3501], ["Zn", "1a", 0, 0, 0.5001], ["Zn", "1a", 0, 0, 0.6501], ["Zn", "1a", 0, 0, 0.8], ["Zn", "1b", "1/3", "2/3", 0.1501], ["Zn", "1b", "1/3", "2/3", 0.3], ["Zn", "1b", "1/3", "2/3", 0.4001], ["Zn", "1b", "1/3", "2/3", 0.6], ["Zn", "1b", "1/3", "2/3", 0.7001], ["Zn", "1b", "1/3", "2/3", 0.85], ["Zn", "1b", "1/3", "2/3", 0.9501], ["Zn", "1c", "2/3", "1/3", 0.05], ["Zn", "1c", "2/3", "1/3", 0.2501], ["Zn", "1c", "2/3", "1/3", 0.45], ["Zn", "1c", "2/3", "1/3", 0.5501], ["Zn", "1c", "2/3", "1/3", 0.7501], ["Zn", "1c", "2/3", "1/3", 0.9], ["S", "1a", 0, 0, 0.0626], ["S", "1a", 0, 0, 0.1627], ["S", "1a", 0, 0, 0.3125], ["S", "1a", 0, 0, 0.4625], ["S", "1a", 0, 0, 0.6126], ["S", "1a", 0, 0, 0.7626], ["S", "1a", 0, 0, 0.9625], ["S", "1b", "1/3", "2/3", 0.1126], ["S", "1b", "1/3", "2/3", 0.2626], ["S", "1b", "1/3", "2/3", 0.3626], ["S", "1b", "1/3", "2/3", 0.5626], ["S", "1b", "1/3", "2/3", 0.6627], ["S", "1b", "1/3", "2/3", 0.8125], ["S", "1b", "1/3", "2/3", 0.9126], ["S", "1c", "2/3", "1/3", 0.0125], ["S", "1c", "2/3", "1/3", 0.2126], ["S", "1c", "2/3", "1/3", 0.4126], ["S", "1c", "2/3", "1/3", 0.5126], ["S", "1c", "2/3", "1/3", 0.7126], ["S", "1c", "2/3", "1/3", 0.8625]], "relaxed_in": "r²SCAN", "starting_structure": "a measured one from the Crystallography Open Database"}, "ground_state": {"method": "r²SCAN", "program": "dft", "energy_above_hull_meV_per_atom": 0, "magnetic_order": "none"}, "run_times": {"this_property": ["r²SCAN relaxation in a fixed cell for the elastic constants, 5 runs (40 atoms, 64 k-points): from 25 s (1 step) to 3.2 min (3 steps) on 16 vCPUs (Intel Xeon), summing to 11 min."]}}